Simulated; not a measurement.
{"formula": "Ni3Zn2As", "space_group": "R-3m", "property": "plasma frequency and Fermi velocity", "method": {"name": "r²SCAN", "program": "The DFT code and BoltzTraP2 26.3.1", "known_error": "In our tests on 28 metals, its plasma frequencies missed the measured ones by 13% in the median and were mostly too high, most of all in the magnets Fe and FeSn, at 1.7 and 2.6 times the measured."}, "notes": ["BoltzTraP2 interpolated the bands from 781 irreducible k-points. The sums over the Fermi surface are at 300 K, without spin–orbit coupling. The plasma frequency is Drude's, unscreened. All electrons are taken to have one mean free path λ, which isn't calculated. Correlations that make electrons heavier are left out."], "values": {"plasma_frequency_eV": 4.63, "rms_fermi_velocity_1e5_m_per_s": 4.02, "resistivity_times_mean_free_path_1e-16_ohm_m2": 10.8, "lowest_plasma_frequency_eV": 3.43, "highest_plasma_frequency_eV": 6.37, "resistivity_times_mean_free_path_along_best_axis_1e-16_ohm_m2": 6.43, "resistivity_times_mean_free_path_along_worst_axis_1e-16_ohm_m2": 16.2}, "structure": {"cell": {"a": 4.951, "c": 10.648}, "sites": [["Ni", "9d", 0.5, 0, 0.5], ["Zn", "6c", 0, 0, 0.3786], ["As", "3a", 0, 0, 0]], "relaxed_in": "r²SCAN", "starting_structure": "a calculated one from the Alexandria database"}, "ground_state": {"method": "r²SCAN", "program": "dft", "energy_above_hull_meV_per_atom": 108, "magnetic_order": "none"}, "notes_on_the_results": {"notes": ["The plasma frequency is 3.43 eV in the ab plane and 6.37 along c, with a root mean square of 4.63. On their own k-mesh, these sums have 0.64 states per eV and atom at the Fermi level.", "The resistivity times λ is 16.2 × 10⁻¹⁶ Ω m² in the ab plane and 6.43 along c, with a harmonic mean of 10.8."]}, "run_times": {"this_property": ["r²SCAN single point with band energies, 4 runs (6 atoms, 676 k-points): from 11 s (bands at 116 k-points) to 26 s (bands at 320 k-points) on 4 vCPUs, summing to 75 s.", "r²SCAN single point with band energies (6 atoms, 676 k-points, bands at 781 k-points): 14 s on 16 vCPUs (Intel Xeon).", "BoltzTraP2, band interpolation and Boltzmann transport, 3 runs (6 atoms, 4 bands): from 6 s (344 irreducible k-points) to 9 s (781 irreducible k-points) on 4 vCPUs (Intel Xeon), summing to 22 s.", "Together these used 10 vCPU-minutes."]}}